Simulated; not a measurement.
{"formula": "CsBrF", "space_group": "I4/mmm", "property": "electric field gradients and quadrupole couplings", "method": {"name": "r²SCAN+rVV10", "program": "dft", "known_error": "In our tests on 74 crystals, 83 quadrupole couplings of various elements lay typically 10% from the measured ones, and within 25% four times in five, though small ones can be far off."}, "notes": ["The gradients are for atoms at rest. Vzz is the tensor's principal value of largest size. A coupling is the size of eQVzz/h, for the isotope's tabulated quadrupole moment Q (Stone, IAEA, INDC(NDS)-0833, 2021).", "The remaining notes are on the crystal's structure and ground state.", "The gap of a halide in r²SCAN+rVV10 is typically 25 to 35% too narrow, by our tests."], "values": {"sites": {"Cs": {"Vzz_1e21_V_per_m2": 2.68, "asymmetry": 0.0, "isotope": "133Cs", "quadrupole_coupling_size_MHz": 0.222, "highest_NQR_line_MHz": 0.048}, "Br": {"Vzz_1e21_V_per_m2": 94.9, "asymmetry": 0.0, "Vzz_axis": "along c (along its bonds to Br and F)", "isotope": "79Br", "quadrupole_coupling_size_MHz": 709, "highest_NQR_line_MHz": 354}, "F": {"Vzz_1e21_V_per_m2": 5.3, "asymmetry": 0.0}}}, "structure": {"cell": {"a": 4.238, "c": 19.89}, "sites": [["Cs", "4e", 0, 0, 0.1697], ["Br", "4e", 0, 0, 0.44], ["F", "4e", 0, 0, 0.3158]], "relaxed_in": "r²SCAN+rVV10", "starting_structure": "a calculated one from the Materials Project"}, "ground_state": {"method": "r²SCAN+rVV10", "program": "dft", "energy_above_hull_meV_per_atom": 0, "magnetic_order": "none"}, "notes_on_the_results": {"notes": ["By Löwdin's projections, Br's p orbital along the axis of Vzz holds 1.11 electrons, and the two across it 1.92 each on average. These counts move charge from anions to cations, so they compare only between sites with like neighbours, and to about 0.03 electron. In our tests such counts followed large changes of a gradient, but not always those of about 10%."]}, "run_times": {"this_property": ["r²SCAN+rVV10 single point with electric field gradients (6 atoms, 243 k-points): 8 s on 4 vCPUs (AMD EPYC).", "r²SCAN+rVV10 single point (6 atoms, 243 k-points): 8 s on 4 vCPUs (AMD EPYC).", "Together these used 64 vCPU-seconds."]}}